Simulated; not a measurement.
{"formula": "MnPt14Cu", "space_group": "P4/mmm", "property": "relaxed structure and formation energy", "method": {"name": "r²SCAN", "program": "dft", "known_error": "On magnetic metals in our tests, it missed measured formation enthalpies by 0.08 eV per atom and volumes by 2% on average. Its competing phases and elements may have used any of our builds. Put on one zero, their energies agreed within 0.13 meV per atom in nine of ten, but about one magnetic run in fifty ended in another state."}, "notes": ["A learned potential took the relaxation's first steps, and DFT finished it. No distortion of lower symmetry was looked for, except any that an order of spins or orbitals brings, so the crystal may be unstable against one.", "The values with spin–orbit coupling rest on a further run, with no atom moved and the spins started along c. All the others leave it out.", "The hull is built from a list of measured and predicted phases of these elements, in the same method. Most of those were relaxed by a learned potential and then loosely by DFT, which in a few left the potential's cell as it was.", "In our tests the cohesive energies of 22 transition metals missed by 0.4 eV per atom on average, and a compound carries its elements' errors in proportion.", "The states at the Fermi level are averaged over about 0.1 eV.", "A label such as Pt1 counts that element's sites, in the structure's order.", "The formation energy is relative to antiferromagnetic δ-Mn (lower in r²SCAN than its usual form), fcc Pt and fcc Cu.", "Our list of phases has no other structure of this formula, so none was compared.", "r²SCAN can give a metal moments that are too large, or that the real one lacks, and can choose the wrong order."], "values": {"formation_energy_eV_per_atom": -0.161, "energy_above_hull_meV_per_atom": 17, "cohesive_energy_eV_per_atom": 5.58, "band_gap_eV": 0.0, "states_at_fermi_level_per_eV_per_atom": 1.19, "unenhanced_sommerfeld_coefficient_mJ_per_K2_per_mol_of_atoms": 2.81, "density_g_per_cm3": 19.73, "volume_Å3_per_atom": 14.99, "magnetic_order": "antiferromagnetic", "kind_of_order_is_decided_in_this_method": true, "net_moment_μB_per_formula_unit": 0.0, "formation_energy_with_spin_orbit_eV_per_atom": -0.157, "band_gap_with_spin_orbit_eV": 0.0, "states_at_fermi_level_with_spin_orbit_per_eV_per_atom": 1.08, "dimensions_of_bonding": 3, "is_polar": false, "nearest_neighbours_Å": {"Pt–Cu": 2.73, "Pt–Pt": 2.73, "Mn–Pt": 2.74}, "neighbours": {"Mn": "12 Pt (8 at 2.74 and 4 at 2.76 Å) [cuboctahedron]", "Pt1, Pt2 and Pt3": "12 Pt at 2.76 to 2.81 Å [cuboctahedron]", "Pt4": "8 Pt at 2.73 Å, 2 Mn at 2.76 Å and 2 Cu at 2.76 Å [cuboctahedron]", "Pt5": "1 Cu at 2.73 Å, 10 Pt at 2.73 to 2.81 Å and 1 Mn at 2.74 Å [cuboctahedron]", "Cu": "12 Pt (8 at 2.73 and 4 at 2.76 Å) [cuboctahedron]"}, "shortest_distances_of_other_pairs_Å": {"Mn–Cu": 3.91}, "lowest_mixture_of_other_formulas": [{"formula": "Pt7Cu", "space_group": "Fm-3m", "share_of_atoms": 0.5, "formation_energy_eV_per_atom": -0.082, "structure_is_from": "the Materials Project"}, {"formula": "MnPt7", "space_group": "Fm-3m", "share_of_atoms": 0.5, "formation_energy_eV_per_atom": -0.272, "structure_is_from": "OQMD"}], "energy_above_that_mixture_meV_per_atom": 17}, "structure": {"cell": {"a": 5.525, "c": 7.858}, "sites": [["Mn", "1a", 0, 0, 0], ["Pt", "1b", 0, 0, 0.5], ["Pt", "1d", 0.5, 0.5, 0.5], ["Pt", "2e", 0, 0.5, 0.5], ["Pt", "2f", 0, 0.5, 0], ["Pt", "8r", 0.2505, 0.2505, 0.2432], ["Cu", "1c", 0.5, 0.5, 0]], "relaxed_in": "r²SCAN", "before_relaxation": {"source": "a calculated one from the Alexandria database", "space_group": "P4/mmm", "cell": {"a": 5.622, "c": 7.779}, "sites": [["Mn", "1a", 0, 0, 0], ["Pt", "1b", 0, 0, 0.5], ["Pt", "1d", 0.5, 0.5, 0.5], ["Pt", "2e", 0, 0.5, 0.5], ["Pt", "2f", 0, 0.5, 0], ["Pt", "8r", 0.2498, 0.2498, 0.243], ["Cu", "1c", 0.5, 0.5, 0]]}}, "run_times": {"relaxation_and_ground_state": ["The learned potential PET-OMat, first guess at the structure, which DFT may not use (16 atoms): 6 s on 4 vCPUs (AMD EPYC).", "r²SCAN single point, 4 runs (16 atoms, spin-polarised): from 34 s (36 k-points) to 74 s (200 k-points, light settings) on 4 vCPUs (Intel Xeon), summing to 3.8 min.", "r²SCAN single point, 8 runs (spin-polarised): from 15 s (32 atoms, 96 k-points, light settings) to 70 s (32 atoms, 432 k-points) on 16 vCPUs, summing to 4.8 min.", "r²SCAN relaxation, 3 runs (spin-polarised, 4 steps): from 29 s (16 atoms, 150 k-points) to 3.3 min (32 atoms, 432 k-points) on 16 vCPUs (Intel Xeon), summing to 4.9 min.", "r²SCAN single point with band energies (32 atoms, 432 k-points, bands at 58 k-points, spin-polarised): 2.4 min on 16 vCPUs (Intel Xeon).", "r²SCAN single point with density of states (32 atoms, 54 k-points, 432-point k-mesh for the density of states, spin-polarised): 34 s on 16 vCPUs (AMD EPYC).", "r²SCAN+SOC single point with density of states (32 atoms, 54 k-points, 432-point k-mesh for the density of states): 2.4 min on 16 vCPUs (AMD EPYC).", "Together these used 4.3 vCPU-hours."]}}